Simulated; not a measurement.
{"formula": "PdAuBi", "space_group": "I4mm", "property": "Bader charges", "method": {"name": "r²SCAN, with Bader's analysis of the density", "program": "our DFT code", "known_error": "In our tests on over 100 crystals, our DFT code's and VASP's mean charges of an element differed by 0.01 e in the median, and by about 0.3 e at most, in perchlorates, where our DFT code's match a calculation with all the electrons."}, "notes": ["A Bader charge is not an oxidation state: in a salt it's usually smaller, and in an alloy it also counts how the atoms share the space.", "Our own script averages the atoms' charges, and gives any maximum of the density on a bond between two like atoms of a non-metal or metalloid to those atoms.", "Electrons between the atoms, as in an electride, count as an atom's unless the density has a maximum there.", "The values leave out spin–orbit coupling."], "structure": {"cell": {"a": 3.703, "c": 8.791}, "sites": [["Pd", "2a", 0, 0, 0], ["Au", "2a", 0, 0, 0.3366], ["Bi", "2a", 0, 0, 0.6594]], "relaxed_in": "r²SCAN", "starting_structure": "a calculated one from the Alexandria database"}, "values": {"mean_charges_e": {"Pd": -0.21, "Au": -0.42, "Bi": 0.63}, "mean_basin_volumes_Å3": {"Pd": 18.2, "Au": 21.2, "Bi": 20.9}}, "ground_state": {"method": "r²SCAN", "program": "our DFT code", "energy_above_hull_meV_per_atom": 111, "magnetic_order": "none"}, "notes_on_the_results": {"notes": ["The remaining notes are on the crystal's structure and ground state.", "Another structure of this formula, one from Alexandria in space group Cmcm, lies 60 meV per atom below the crystal."]}, "run_times": {"this_property": ["Our DFT code, r²SCAN single point with Bader charges (3 atoms, 3,888 k-points): 42 s on 4 vCPUs (Intel Xeon)."]}}